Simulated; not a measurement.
{"fragment": "CH3C(C)C(CH)CH3", "formula": "C6H7", "face": "Ru(10-11)", "about": "Part of a network of reactions for the thermal atomic layer deposition of Ru on itself. The slab was cut from the crystal at rev-vdW-DF2's lattice (a = 2.711, c = 4.276 Å), and is 6.5 Å thick, with its lowest 50% of atoms held. In rev-vdW-DF2 its surface energy is 10% above that of the lowest face that was tried, (0001). In rev-vdW-DF2's tests of this slab with Cl, CO and an adatom, a finer k-mesh than the energies' moved an energy of adsorption by up to 0.02 eV (1.0%), a wider cell (where the site was the same) by 0.008 eV (0.4%), and more held layers by 0.09 eV (4.8%), where the percentages are of those energies' mean size.", "method": "Plane-wave PAW DFT. rev-vdW-DF2 made the structures and vibrations, from starts that learned potentials proposed, and r²SCAN+rVV10, optB88-vdW and RPBE are single points on those structures. optB88-vdW is close kin to rev-vdW-DF2, so their agreement shows little, and RPBE has no dispersion, so it binds large fragments too weakly. A star marks what is adsorbed. Each fragment is alone in its cell on a clean face, where a film that grows is crowded and rough. Energies are electronic, with no zero-point energy unless they say so. The slab is Ru56, with its lowest 28 atoms held, in a cell of 0.93 nm² by 25 Å, with a dipole correction. Its k-mesh is 2×2 shifted for structures and 3×3 for energies, which are extrapolated from a Gaussian smearing of 0.2 eV. Each energy had a search for lower electronic states. rev-vdW-DF2's also tested for a magnet, and the other methods have spin only where it found one. Free molecules and solids were relaxed in rev-vdW-DF2 too, in cells and meshes of their own, and each method has one cutoff for them and the slab. Atoms count as bonded within 1.22 times the sum of their covalent radii plus 0.1 Å, and hollows of different stacking aren't told apart. Wavenumbers are with the slab held still, so by the reduced mass the stretch of a bond to one of its atoms is too low, by up to about half where that atom is much the lighter.", "search": "The learned potential PET-MAD relaxed 112 starts, which were made by docking it at random sites. It then tried 96 changes to the lowest. Another learned potential relaxed 144 more starts. DFT relaxed 5 of the proposed structures.", "known_errors": ["Against 9 binding energies of H, O and small molecules on Ru, Rh and Ir, derived from measurements, the mean absolute error was 0.33 eV (29% of the mean size) in rev-vdW-DF2, 0.49 (43%) in r²SCAN+rVV10, 0.33 (29%) in optB88-vdW and 0.29 (25%) in RPBE. In rev-vdW-DF2, all of them were too strong. RPBE's error is mostly that of NH₃ and two alkanes, which it binds too weakly or not at all. In rev-vdW-DF2, 7 differences between them of over 0.2 eV (0.61 on average) were 25% off, and 100% had the right sign. So rev-vdW-DF2 missed our pass mark (0.2 eV and 25%, with differences under 50% off and 85% right in sign). Trends between faces are barely tested. No measured case had a halogen, a precursor or a large ligand, or was on Mo or a compound.", "A random 75 early fragments were searched again, about three times as hard and from another seed. In rev-vdW-DF2 that found a state over 0.1 eV lower (3% of a mean formation energy) in 6 of them, by at most 0.8 eV. The larger ones among them had had about 50 to 65 starts on PET-MAD, where later ones have 112."], "first_starts_that_became_something_else_on_PET-MAD": {"CH3C(C)C(C)CH3* + H*": 2, "cyclo[C(CH3)C(CH3)CCH]*": 1, "cyclo[C(C)(CH3)C(CH3)CH]*": 1}, "formation_energy_eV": {"reaction": "6 CH4(g) → CH3C(C)C(CH)CH3* + 8.5 H2(g)", "rev-vdW-DF2": 3.42, "r²SCAN+rVV10": 3.87, "optB88-vdW": 3.63, "RPBE": 5.64, "range": "2.22 eV, 54% of their mean size (0.45 eV without RPBE)", "signs": "agree"}, "in_rev-vdW-DF2": {"bonded": "C to 4 Ru; C to 1 Ru (×2); C to 3 Ru", "bonds_to_the_slab_Å": {"C1–Ru(s)": [2.1, 2.17, 2.17, 2.18], "C2–Ru(s)": [2.26], "C7–Ru(s)": [2.37], "C8–Ru(s)": [2.04, 2.15, 2.24]}, "own_bonds_Å": {"C1–C2": 1.46, "C2–C3": 1.51, "C2–C7": 1.47, "C7–C8": 1.44, "C7–C10": 1.51}, "bader_charge_e": -0.94, "bader_charges_e": {"C1": -0.57, "C2": -0.06, "C3": 0.03, "C7": -0.05, "C8": -0.42, "C10": 0.03}, "work_function_eV": {"clean": 5.2, "with_it": 4.37}, "d_band_centre_of_the_bonded_atoms_when_clean_eV": -1.38, "largest_move_of_a_slab_atom_Å": 0.11, "wavenumbers_cm-1": "100 110 134 183 227 250 275 296 312 389 451 491 514 555 561 651 723 923 957 976 993 1038 1102 1205 1274 1296 1345 1355 1407 1419 1426 1436 2570 2908 2915 2970 2988 2996 3026", "poses_and_their_eV_above_it_on_the_structures_mesh": [["C to 4 Ru; C to 1 Ru (×2); C to 3 Ru", 0.0], ["C to 4 Ru; C to 1 Ru (×2); C to 2 Ru", 0.09], ["C to 4 Ru; C to 1 Ru (×2); C to 2 Ru; H to 1 Ru", 0.34], ["C to 3 Ru; C to 1 Ru (×2); C to 2 Ru", 0.52]], "structure_Å": "C1 0.00 0.00 0.87; C2 0.88 -0.58 1.87; C3 0.39 -1.57 2.89; H4 1.11 -2.39 3.06; H5 0.22 -1.07 3.86; H6 -0.56 -2.02 2.57; C7 2.16 0.12 2.11; C8 2.35 1.35 1.39; H9 2.87 2.19 1.97; C10 2.98 -0.21 3.32; H11 3.20 -1.29 3.39; H12 3.94 0.33 3.31; H13 2.44 0.07 4.24; Ru(s) 1.18 1.42 -0.28; Ru(s) 1.16 -1.35 -0.24; Ru(s) -1.47 1.37 0.05; Ru(s) -1.50 -1.33 0.02; Ru(s) 3.42 0.00 0.10; Ru(s) 3.41 2.78 0.03"}, "run_times": ["a search for a fragment's poses with the learned potential PET-MAD (69 atoms): 489 s on 16 vCPUs (AMD EPYC).", "relaxations with a learned potential, and not DFT (69 atoms): 19 s on one shared H100.", "rev-vdW-DF2 relaxation of a slab, 6 runs (56 to 69 atoms): 27 to 238 s each on 16 vCPUs (AMD EPYC, Intel Xeon).", "rev-vdW-DF2 single point on a slab, with a search for lower electronic states, 4 runs (56 to 69 atoms): 19 to 386 s each on 16 vCPUs (AMD EPYC).", "r²SCAN+rVV10 single point on a slab, with a search for lower electronic states, 2 runs (56 to 69 atoms): 107 to 134 s each on 16 vCPUs (AMD EPYC).", "optB88-vdW single point on a slab, with a search for lower electronic states, 2 runs (56 to 69 atoms): 51 to 68 s each on 16 vCPUs (Intel Xeon).", "RPBE single point on a slab, with a search for lower electronic states, 2 runs (56 to 69 atoms): 29 to 82 s each on 16 vCPUs (AMD EPYC, Intel Xeon).", "rev-vdW-DF2 force constants of an adsorbate by finite differences in the DFT code, 3 runs (69 atoms): 284 to 502 s each on 16 vCPUs (AMD EPYC, Intel Xeon)."]}